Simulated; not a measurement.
{"formula": "Sr2CuO2I2", "space_group": "I4/mmm", "property": "relaxed structure and formation energy", "method": {"name": "r²SCAN+U+rVV10 (U = 3 eV on Cu)", "program": "dft", "known_error": "On oxides, oxysalts and halides of mono- and divalent Cu in our tests, each left out of the fit of its elements' energies, it missed measured formation enthalpies by 0.02 eV per atom on average. Its competing phases and elements may have used one too. Put on one zero, their energies agreed within 0.13 meV per atom in nine of ten, but about one magnetic run in fifty ended in another state."}, "notes": ["A learned potential took the relaxation's first steps, and DFT finished it. No distortion of lower symmetry was looked for, except any that an order of spins or orbitals brings, so the crystal may be unstable against one.", "The values with spin–orbit coupling rest on a further run, with no atom moved and the spins started along c. All the others leave it out.", "The hull is built from a list of measured and predicted phases of these elements, in the same method. Most of those were relaxed by a learned potential and then loosely by DFT, which in a few left the potential's cell as it was.", "The energies of the metals with a U, and of O₂, F₂ and Cl₂, each have a shift that is fitted to measured formation enthalpies.", "Our list of phases has no other structure of this formula, so none was compared.", "Its gap is called direct or indirect in the zone of the magnetic cell, which is twice as large as the crystal's primitive cell and folds its bands.", "In our tests on ten oxides and oxychlorides of divalent Cu, the gap in r²SCAN with a U missed measured ones by 0.4 eV on average, and was from 1.0 too narrow to 0.4 too wide.", "With spin–orbit coupling a gap in r²SCAN+U+rVV10 is usually too narrow, so it needn't be nearer the real one than the gap without.", "r²SCAN+U+rVV10 can choose the wrong magnetic order, or give one to a crystal that really has none."], "caution": "Some of these results are doubtful; see the notes after them.", "structure": {"cell": {"a": 4.03, "c": 19.755}, "sites": [["Sr", "4e", 0, 0, 0.417], ["Cu", "2a", 0, 0, 0], ["O", "4c", 0, 0.5, 0], ["I", "4e", 0, 0, 0.1702]], "relaxed_in": "r²SCAN+U+rVV10 (U = 3 eV on Cu)", "before_relaxation": {"source": "a calculated one from the Materials Project", "space_group": "I4/mmm", "cell": {"a": 4.059, "c": 20.684}, "sites": [["Sr", "4e", 0, 0, 0.4187], ["Cu", "2a", 0, 0, 0], ["O", "4c", 0, 0.5, 0], ["I", "4e", 0, 0, 0.1665]]}}, "values": {"formation_energy_eV_per_atom": -2.022, "energy_above_hull_meV_per_atom": 0, "band_gap_eV": 1.02, "gap_is_direct": false, "least_direct_gap_eV": 1.12, "density_g_per_cm3": 5.43, "volume_Å3_per_atom": 22.92, "magnetic_order": "antiferromagnetic", "kind_of_order_is_decided_in_this_method": true, "net_moment_μB_per_formula_unit": 0.0, "formation_energy_with_spin_orbit_eV_per_atom": -2.014, "band_gap_with_spin_orbit_eV": 0.7, "dimensions_of_bonding": 2, "is_polar": false, "nearest_neighbours_Å": {"Cu–O": 2.01, "Sr–O": 2.6, "Sr–I": 3.33}, "neighbours": {"Sr": "4 O at 2.60 Å, 1 Sr at 3.28 Å, 4 Cu at 3.29 Å and 4 I at 3.33 Å [SrO₄I₄ square antiprism]", "Cu": "4 O at 2.01 Å, 8 Sr at 3.29 Å and 2 I at 3.36 Å [CuO₄I₂ octahedron, uneven bonds]", "O": "2 Cu at 2.01 Å (180° apart) and 4 Sr at 2.60 Å", "I": "4 Sr at 3.33 Å and 1 Cu at 3.36 Å"}, "lowest_mixture_of_other_formulas": [{"formula": "Sr4OI6", "space_group": "P6_3mc", "share_of_atoms": 0.524, "formation_energy_eV_per_atom": -2.195, "structure_is_from": "the Materials Project"}, {"formula": "SrCuO2", "space_group": "Cmcm", "share_of_atoms": 0.381, "formation_energy_eV_per_atom": -1.999, "structure_is_from": "the Materials Project"}, {"formula": "CuO", "space_group": "C2/c", "share_of_atoms": 0.095, "formation_energy_eV_per_atom": -0.818, "structure_is_from": "the Materials Project"}], "energy_above_that_mixture_meV_per_atom": -33}, "notes_on_the_results": {"notes": ["The strongest bonds, judged by their lengths, form layers, and the shortest contact between those is I–I at 4.25 Å.", "The formation energy is relative to fcc Sr (ferromagnetic in r²SCAN+rVV10, unlike the real metal; the moments lower it by about 8 meV per atom), Cu's fitted energy, O₂'s fitted energy and solid I₂.", "Occupations of the d shells' natural orbitals, out of 1 for each spin, with U = 3 eV on Cu: Cu, majority 1.00 × 3, 0.98, 0.97 and minority 1.00 × 3, 0.98, 0.44.", "The electrons with a U may settle in several states, and this is the lowest that a search found in this cell."]}, "run_times": {"relaxation_and_ground_state": ["r²SCAN+U+rVV10 single point, 8 runs: from 7 s (7 atoms, 64 k-points, spin-polarised) to 26 s (14 atoms, 100 k-points, spin-polarised, light settings) on 4 vCPUs (AMD EPYC), summing to 99 s.", "r²SCAN+U+rVV10 single point, 2 runs (14 atoms, 100 k-points, spin-polarised, light settings): 12 to 37 s each on 16 vCPUs (AMD EPYC).", "r²SCAN+U+rVV10 search for the lowest filling of the orbitals, 2 runs (spin-polarised, light settings): 14 s (7 atoms, 25 k-points) and 34 s (14 atoms, 15 k-points) on 4 vCPUs (AMD EPYC).", "r²SCAN+U+rVV10 relaxation, 3 runs (spin-polarised): from 16 s (7 atoms, 243 k-points, 7 steps) to 21 s (14 atoms, 128 k-points, 5 steps) on 16 vCPUs (AMD EPYC), summing to 55 s.", "r²SCAN+U+rVV10 single point with band energies, 6 runs (14 atoms, spin-polarised): from 10 s (24 k-points, bands at 14 k-points) to 36 s (128 k-points, bands at 63 k-points) on 16 vCPUs (AMD EPYC), summing to 2.0 min.", "r²SCAN+U+rVV10+SOC single point with band energies, 2 runs (14 atoms, 24 k-points): 80 s (bands at 14 k-points) and 8.9 min (with a search for the band edges over many further k-points) on 16 vCPUs (AMD EPYC).", "Together these used 3.9 vCPU-hours."]}}